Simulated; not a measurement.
{"formula": "La4FeSb2Se10", "space_group": "Pbcm", "property": "a calculation that gave no result", "of": "relaxed structure and ground state", "method": {"name": "r²SCAN", "program": "VASP 6.6.1", "in_general": "The crystal is relaxed with density functional theory in VASP, a plane-wave PAW code, using r²SCAN, a meta-GGA functional, with spin. DFT starts from a learned potential's guess (PET-MAD or PET-OMat) where that lies near the starting structure, and from the starting structure too where the guess goes far. A few collinear magnetic orders are tried wherever a moment survives, and the relaxation keeps the starting symmetry unless such an order lowers it. All this is at 0 K, for perfectly ordered crystals, without zero-point energy, spin–orbit coupling, a Hubbard U or long-range dispersion forces. VASP gives the energies, forces and stresses, and our own optimiser moves the atoms and the cell, with the stress corrected for the finite cutoff."}, "notes": ["Its times may leave out other runs that it had begun."], "structure": {"relaxed_in": null, "starting_structure": "a measured one from the Crystallography Open Database", "before_relaxation": {"space_group": "Pbcm", "cell": {"a": 15.596, "b": 7.869, "c": 13.96}, "sites": [["La", "4c", 0.1208, 0.25, 0], ["La", "4c", 0.6236, 0.25, 0], ["La", "4d", 0.188, 0.6262, 0.25], ["La", "4d", 0.4354, 0.371, 0.25], ["Fe", "4c", 0.3764, 0.25, 0], ["Sb", "4d", 0.034, 0.9507, 0.25], ["Sb", "4d", 0.2842, 0.0493, 0.25], ["Se", "4d", 0.1292, 0.2439, 0.25], ["Se", "4d", 0.3706, 0.7579, 0.25], ["Se", "8e", 0.0444, 0.5813, 0.1029], ["Se", "8e", 0.207, 0.5836, 0.6026], ["Se", "8e", 0.2885, 0.0756, 0.6027], ["Se", "8e", 0.4652, 0.0824, 0.1061]]}}, "notes_on_the_results": {"notes": ["It was stopped before it finished."]}, "run_times": {"this_calculation": ["The learned potential PET-OMat, first guess at the structure, which DFT may not use (68 atoms): 9 s on 4 vCPUs (AMD EPYC).", "VASP, r²SCAN single point (68 atoms, 4 k-points, spin-polarised, light settings): 3.6 h on 16 vCPUs (Intel Xeon).", "The learned potential PET-OMat, finite-difference Hessian to precondition DFT's relaxation (68 atoms): 21 s on 4 vCPUs (AMD EPYC).", "VASP, r²SCAN relaxation, unfinished (68 atoms, 16 k-points, spin-polarised): 5.0 h on 32 vCPUs (AMD EPYC).", "Together these used 218 vCPU-hours."]}}